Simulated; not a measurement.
{"formula": "SrLa2P", "space_group": "R-3m", "property": "optical response and colour of a metal", "method": {"name": "r²SCAN+rVV10", "program": "dft", "known_error": "In our tests on 21 metals, its reflectance near 633 nm missed the measured one by 4 percentage points in the median, but by 19 to 28 in copper, TiN and AuAl₂, and in an earlier test by 38 in VN."}, "notes": ["The spectrum is that of independent particles, without local fields or spin–orbit coupling. The free electrons' damping isn't calculated, but taken as 0.1 eV. The transitions between bands are smeared by 0.1 eV, and their lifetimes, which would smooth peaks and dips, are left out.", "A reflectance is a flat surface's at normal incidence, and the colour is that of its mirror reflection in daylight. They and ε are means over polarisations. The film is free-standing and has that mean ε, and the sunlight is AM1.5G. The sphere is far smaller than the wavelength, and a value for a range is a mean over photon energy. The dip is the lowest clear local minimum from 390 to 750 nm, and its place is only rough.", "These are the figures of the magnetic order that is given, and can change much with that order. The plasma energy and colour can be far off if the moments are false. r²SCAN+rVV10 misplaces the f levels of La, so the transitions from or to them are unreliable.", "The lowest plasmon is taken as the first energy at which ε₁ rises through zero with an ε₂ under 2, or under 5 if that zero is sharp. The strongest peak of energy loss can lie far higher. Over 8 eV ε₁ often grazes zero, so the plasmon can be many eV wide, and another zero could have counted. Its energy hasn't been tested against measurement."], "caution": "The crystal's structure or ground state is in some doubt; see the notes after the results.", "values": {"unscreened_plasma_energy_of_free_electrons_eV": 1.83, "least_unscreened_plasma_energy_over_polarisations_eV": 1.15, "polarisation_of_plasmon_and_onset": "across c", "lowest_plasmon_eV": 10.12, "interband_onset_eV": null, "reflectance_percent": {"450 nm": 20, "550 nm": 28, "633 nm": 42, "650 nm": 45}, "permittivity_at_633_nm": {"ε1": -1.7, "ε2": 6.2}, "dip_in_reflectance": {"wavelength_nm": 440, "reflectance_percent": 20}, "interband_ε2": {"0.5 eV": 20, "0.75 eV": 40, "1 eV": 26, "1.25 eV": 17, "1.5 eV": 13, "2 eV": 5.8, "3 eV": 5.4, "5 eV": 4.1}, "plasmonic_quality_−ε1/ε2_at_633_nm": 0.27, "colour_CIELAB": {"L*": 62, "a*": 10, "b*": 15, "C*": 18}, "sunlight_absorbed_by_an_opaque_piece_percent": 56, "daylight_through_a_10_nm_film_percent": 61, "width_of_hyperbolic_range_eV": 0.0, "absorption_of_a_small_sphere_in_water_um2_per_um3": {"400 to 700 nm": 25, "700 to 1350 nm": 10}, "mean_interband_ε2_from_800_to_2500_nm": 25}, "structure": {"cell": {"a": 4.168, "c": 31.509}, "sites": [["Sr", "3a", 0, 0, 0], ["La", "6c", 0, 0, 0.2192], ["P", "3b", 0, 0, 0.5]], "relaxed_in": "r²SCAN+rVV10", "starting_structure": "a calculated one from the Alexandria database"}, "ground_state": {"method": "r²SCAN+rVV10", "program": "dft", "energy_above_hull_meV_per_atom": 70, "magnetic_order": "antiferromagnetic"}, "notes_on_the_results": {"notes": ["The free electrons' plasma energy is 1.83 eV (2.1 across c and 1.1 along c). The plasmon is given for light polarised across c, where the crystal conducts best. That polarisation's ε₁ first rises through zero at 0.35 eV, but with an ε₂ of 25 that is too damped to count as a plasmon. The lowest zero that is sharp, or has little loss, is the plasmon at 10.12 eV. By axis, the lowest plasmons are: none under 8 eV (a zero at 0.35 eV is too damped) across c and 7.50 eV (a zero at 0.17 eV is too damped) along c.", "Up to 8 eV, the mean ε₂ of the transitions between bands has local peaks of 42 at 0.7 eV and 7.6 at 3.6 eV. For light polarised across c, the ε₂ of the transitions between bands is already over 1 at 0.3 eV, the lowest energy that is looked at, so no onset is given. A clear window, in which it stays under 1 just above the plasmon, is looked for only where the plasmon lies under 5 eV.", "Between 0.5 and 5 eV, a small sphere of it in water absorbs with its most prominent peak at 2.00 eV, where its cross-section for each volume is 33 μm² per μm³ and ε is −1.6 + 4.1i for the polarisation that absorbs most. By 5 eV that cross-section has risen further, to 80. The sphere's plasmon needs ε₁ near −3.5 and a small ε₂.", "From 3.96 eV to 4.46 eV, ε₁ is negative for one polarisation and positive for another, and that is the widest of several such stretches. But to count as hyperbolic it has to be larger in size than ε₂ in both, and no such range is 0.05 eV wide. Within that stretch it comes nearest at 4.16 eV, where ε is −1.2 + 6.2i across c and 4.2 + 7.2i along c.", "The remaining notes are on the crystal's structure and ground state.", "Only some starts reach its moments, and DFT often gives such a metal moments that the real one lacks, so this one's may not be real."]}, "run_times": {"this_property": ["r²SCAN+rVV10 single point with independent-particle optics (4 atoms, 1,728 k-points, 90 bands, k·p interpolation between the k-points, spin-polarised): 1.8 min on 16 vCPUs (Intel Xeon)."]}}